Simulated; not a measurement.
{"formula": "CrMn3Pt12", "space_group": "P4/mmm", "property": "Bader charges", "method": {"name": "r²SCAN, with Bader's analysis of the density", "program": "our DFT code", "known_error": "In our tests on over 100 crystals, our DFT code's and VASP's mean charges of an element differed by 0.01 e in the median, and by about 0.3 e at most, in perchlorates, where our DFT code's match a calculation with all the electrons."}, "notes": ["A Bader charge is not an oxidation state: in a salt it's usually smaller, and in an alloy it also counts how the atoms share the space.", "Our own script averages the atoms' charges, and gives any maximum of the density on a bond between two like atoms of a non-metal or metalloid to those atoms.", "Electrons between the atoms, as in an electride, count as an atom's unless the density has a maximum there.", "The values leave out spin–orbit coupling.", "The remaining notes are on the crystal's structure and ground state.", "r²SCAN puts the magnetic metals Cr, Fe and Co too low in energy beside many of their compounds, so one that has been made can seem unstable, most of all where that element is among its competing phases.", "r²SCAN can give a metal moments that are too large, or that the real one lacks, and can choose the wrong order."], "values": {"mean_charges_e": {"Cr": 1.21, "Mn": 1.12, "Pt": -0.38}, "mean_basin_volumes_Å3": {"Cr": 9.3, "Mn": 9.6, "Pt": 16.7}}, "structure": {"cell": {"a": 3.907, "c": 15.606}, "sites": [["Cr", "1a", 0, 0, 0], ["Mn", "1b", 0, 0, 0.5], ["Mn", "2g", 0, 0, 0.2498], ["Pt", "1c", 0.5, 0.5, 0], ["Pt", "1d", 0.5, 0.5, 0.5], ["Pt", "2h", 0.5, 0.5, 0.2493], ["Pt", "4i", 0, 0.5, 0.1234], ["Pt", "4i", 0, 0.5, 0.3747]], "relaxed_in": "r²SCAN", "starting_structure": "a calculated one from the Alexandria database"}, "ground_state": {"method": "r²SCAN", "program": "our DFT code", "energy_above_hull_meV_per_atom": 2, "magnetic_order": "ferromagnetic"}, "run_times": {"this_property": ["Our DFT code, r²SCAN single point with Bader charges (16 atoms, 864 k-points, spin-polarised): 2.0 min on 16 vCPUs (AMD EPYC)."]}}